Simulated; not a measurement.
{"formula": "Be2SnSiAs4", "space_group": "I-4", "property": "point defect", "of": {"defect": "C on As's site"}, "method": {"name": "DD-RSH-CAM supercell at one k-point, with the atoms held where r²SCAN left them after a search in PBEsol, and corrected for its size", "program": "VASP 6.6.1, with our DFT code for the band gap and the permittivities, and pydefect 0.10.1 for the correction", "known_error": "Four deep acceptors' levels were 0.4 to 1.2 eV deeper than measured."}, "notes": ["Charges from +1 to −1 were calculated, in a supercell of 48 atoms whose images lie 10.2 Å apart. There, at one mean-value k-point, away from Γ, VASP relaxed eight defect structures with PBEsol, and then, with r²SCAN, the best at each charge that the defect held. A relaxation stops, often at its first step in the second functional, once it is predicted to gain under 4 meV more in the first or 8 meV in the second, and that gain is counted. One that runs out of steps may have up to 50 meV left. The size correction (after Kumagai and Oba) uses a static permittivity of 12.0 to 12.1 by axis.", "Only the nearest neighbours are listed, so longer bonds may be left out.", "A shallow level's depth isn't the hybrid's own, since the model takes its mass and permittivity from the study in r²SCAN.", "The remaining notes are on the crystal's structure and ground state.", "With spin–orbit coupling a gap in r²SCAN is usually too narrow, so it needn't be nearer the real one than the gap without."], "values": {"host_band_gap_eV": 1.34, "stable_charges": [0, -1], "transition_levels": [{"charges": "0/-1", "above_valence_band_eV": 0.03, "below_conduction_band_eV": 1.31, "kind": "shallow acceptor"}]}, "structure": {"cell": {"a": 5.475, "c": 10.974}, "sites": [["Be", "2a", 0, 0, 0], ["Be", "2c", 0, 0.5, 0.25], ["Sn", "2b", 0, 0, 0.5], ["Si", "2d", 0, 0.5, 0.75], ["As", "8g", 0.2164, 0.23, 0.1322]], "relaxed_in": "r²SCAN", "starting_structure": "a calculated one from the Open Quantum Materials Database"}, "ground_state": {"method": "r²SCAN", "program": "our DFT code", "energy_above_hull_meV_per_atom": 14, "magnetic_order": "none"}, "notes_on_the_results": {"notes": ["VASP then ran DD-RSH-CAM on two of the defect's structures and on the perfect cell, with the atoms held. Those are the states that were stable in r²SCAN or might become so, and the hybrid hasn't tested any other charge. The valence-band top is the perfect cell's highest level, moved by r²SCAN's step from its k-point to the true top, and the gap of 1.3 eV is DD-RSH-CAM's by our DFT code. These values leave out spin–orbit coupling, which narrows the ground state's gap by 0.10 eV. DD-RSH-CAM's share of exact exchange falls from 100% at short range to 9% at long range, which is the inverse of the crystal's electronic permittivity, and is half way between at 0.4 Å.", "As the Fermi level rises through the gap, the defect's charge goes from 0 to −1. (0/−1) is shallow: no deeper state of its hole was found, and a hydrogen-like model with a calculated band mass of 0.33 free-electron masses binds it by roughly 0.031 eV. No positive state was found to be stable in the gap.", "Counting from the valence-band top, the study from r²SCAN's energies, in HSE06's gap of 1.3 eV, has (0/−1) shallow, about 0.031 eV from the valence-band top by a hydrogen-like model.", "At a charge of −1, it has 2 Be at 1.85 Å, 1 Si at 1.88 Å and 1 Sn at 2.21 Å, where As had 2 Be at 2.26 to 2.29 Å, 1 Si at 2.38 Å and 1 Sn at 2.59 Å.", "The remaining notes are on the crystal's structure and ground state.", "At its size, the gap in r²SCAN is typically 20 to 40% too narrow, by our tests, and can be under half the real one."]}, "run_times": {"this_property": ["Our DFT code, r²SCAN DFPT permittivity and Born charges with their ground state (8 atoms, 128 k-points, 432-point k-mesh for the density and further k-points of its own for the field's response): 50 s on 16 vCPUs (AMD EPYC).", "Our DFT code, RPA@r²SCAN dielectric matrix at one q-point with its ground state (8 atoms, 4 k-points, 686 empty bands, 150 eV screening cutoff): 10 s on 16 vCPUs (AMD EPYC).", "Our DFT code, DD-RSH-CAM single point (8 atoms, 5×5×5 k-mesh): 49 s on 16 vCPUs (AMD EPYC).", "Our DFT code, DD-RSH-CAM's screened stand-in single point with band energies (8 atoms, 5×5×5 k-mesh, bands at 4 k-points): 1.9 min on 16 vCPUs (AMD EPYC).", "Our DFT code, r²SCAN single point (8 atoms, 75 k-points): 7 s on 4 vCPUs (AMD EPYC).", "Our DFT code, HSE06 single point with band energies (8 atoms, 5×5×5 k-mesh, bands at 4 k-points): 92 s on 16 vCPUs (AMD EPYC).", "Our DFT code, r²SCAN single point with band energies (8 atoms, 128 k-points, bands at 4 k-points): 9 s on 4 vCPUs (AMD EPYC).", "Our DFT code, r²SCAN DFPT Γ-point phonons, permittivity and Born charges with their ground state (8 atoms, 128 k-points, 432-point k-mesh for the density and further k-points of its own for the field's response): 82 s on 16 vCPUs (AMD EPYC).", "pydefect, finite-size charge corrections, 9 runs: 2 s each on 4 vCPUs (Intel Xeon), summing to 18 s.", "Its runs, timed or not, include those on the perfect crystal, and the semilocal search for the defect's structures."]}}